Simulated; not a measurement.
{"series": "A molecule breaks one of a surface atom's bonds (the etchant: Br₂; the proton's relay: none; the atom's end groups: H; the atom's bonds to the solid: 3; the kind of bond: an end group's)", "what_changes": "the surface and its site", "about": "These values are gathered from the members' own records, and the series may have further members that aren't given here. A pair of members is compared in the methods that have both. The methods disagree on it if two put it in opposite orders, each by more than any stated margin, and it's otherwise too close to tell if one is within that margin. Signs are counted likewise. A percentage is null where the mean size is within the margin. Agreement between methods doesn't show that they're right.", "quantities": [{"quantity": "the adsorption energy, in eV", "methods_and_checks": ["Plane-wave PAW DFT on slabs in the DFT code, with no zero-point terms. A learned potential proposed the structures, r²SCAN+rVV10 converged them, and any other method is a single point on those. Where 17 saddles from the same search were set against experiments, mostly for small molecules on silicon and metals, r²SCAN+rVV10's energy from the gas was off by 0.38 eV on average (70% of their mean size), and too low in 16. Against seven measured activation energies of eliminations from silanes, halodisilanes and germanes in the gas, r²SCAN+rVV10 with zero-point terms was off by 0.18 eV on average (8%), and missed our mark on the changes between like reactions (0.28 eV off, or about 100% of their mean size). On those molecules ωB97M-V (7%) and CCSD(T) (5%) met our marks. The highest step of one atom's removal didn't predict the measured activation energies of eight whole etches of Si and SiO₂, and missed our mark. Three of those, all by halogens or their atoms, had a stage for which no path to a stable product was found, and the other five were off by 0.8 eV on average (about 80%). RPBE has no dispersion term, so can put a state that dispersion binds, as it does a large adsorbed molecule, far too high. The methods' agreement is therefore also counted without it."], "members": [{"member": "Si(100)-(2×1), with one H on each dimer atom; site 1; (*Si)₂(*SiH)SiH; bond to H", "note": "Its own record lists a doubt. One of its states has partly filled levels, and so no true spin state.", "r²SCAN+rVV10": -0.36, "HSE06-D3(BJ)": -0.43, "rev-vdW-DF2": -0.39, "RPBE": 0.08}, {"member": "Si(111), with one H on each top Si atom; site 1; (*Si)₃SiH; bond to H", "note": "Its own record lists a doubt.", "r²SCAN+rVV10": -0.32, "HSE06-D3(BJ)": -0.37, "rev-vdW-DF2": -0.34, "RPBE": 0.14}], "agreement": {"margin": 0.03, "all methods but RPBE": {"on_each_member's_sign": {"agree": 2, "disagree": 0}, "on_each_pair's_order": {"agree": 1, "disagree": 0}}, "all methods": {"on_each_member's_sign": {"agree": 0, "disagree": 2}, "on_each_pair's_order": {"agree": 1, "disagree": 0}}, "HSE06-D3(BJ) against r²SCAN+rVV10": {"on_each_member's_sign": {"agree": 2, "disagree": 0}, "on_each_pair's_order": {"agree": 1, "disagree": 0}, "mean_difference": -0.06, "mean_absolute_difference_as_percent_of_the_mean_size": 17.6, "mean_absolute_difference_in_changes_between_members_as_percent_of_their_mean_size": 50.0}, "rev-vdW-DF2 against r²SCAN+rVV10": {"on_each_member's_sign": {"agree": 2, "disagree": 0}, "on_each_pair's_order": {"agree": 1, "disagree": 0}, "mean_difference": -0.025, "mean_absolute_difference_as_percent_of_the_mean_size": 7.4, "mean_absolute_difference_in_changes_between_members_as_percent_of_their_mean_size": 25.0}, "RPBE against r²SCAN+rVV10": {"on_each_member's_sign": {"agree": 0, "disagree": 2}, "on_each_pair's_order": {"agree": 1, "disagree": 0}, "mean_difference": 0.45, "mean_absolute_difference_as_percent_of_the_mean_size": 132.4, "mean_absolute_difference_in_changes_between_members_as_percent_of_their_mean_size": 50.0}}}, {"quantity": "the reaction energy, in eV", "methods_and_checks": ["Plane-wave PAW DFT on slabs in the DFT code, with no zero-point terms. A learned potential proposed the structures, r²SCAN+rVV10 converged them, and any other method is a single point on those. Where 17 saddles from the same search were set against experiments, mostly for small molecules on silicon and metals, r²SCAN+rVV10's energy from the gas was off by 0.38 eV on average (70% of their mean size), and too low in 16. Against seven measured activation energies of eliminations from silanes, halodisilanes and germanes in the gas, r²SCAN+rVV10 with zero-point terms was off by 0.18 eV on average (8%), and missed our mark on the changes between like reactions (0.28 eV off, or about 100% of their mean size). On those molecules ωB97M-V (7%) and CCSD(T) (5%) met our marks. The highest step of one atom's removal didn't predict the measured activation energies of eight whole etches of Si and SiO₂, and missed our mark. Three of those, all by halogens or their atoms, had a stage for which no path to a stable product was found, and the other five were off by 0.8 eV on average (about 80%). RPBE has no dispersion term, so can put a state that dispersion binds, as it does a large adsorbed molecule, far too high. The methods' agreement is therefore also counted without it."], "members": [{"member": "Si(100)-(2×1), with one H on each dimer atom; site 1; (*Si)₂(*SiH)SiH; bond to H", "note": "Its own record lists a doubt. One of its states has partly filled levels, and so no true spin state.", "r²SCAN+rVV10": -1.97, "HSE06-D3(BJ)": -2.02, "rev-vdW-DF2": -1.81, "RPBE": -1.65}, {"member": "Si(111), with one H on each top Si atom; site 1; (*Si)₃SiH; bond to H", "note": "Its own record lists a doubt. It's to the lowest product found.", "r²SCAN+rVV10": -2.01, "HSE06-D3(BJ)": -2.05, "rev-vdW-DF2": -1.85, "RPBE": -1.65}], "agreement": {"margin": 0.03, "all methods but RPBE": {"on_each_member's_sign": {"agree": 2, "disagree": 0}, "on_each_pair's_order": {"agree": 0, "disagree": 0, "too_close_to_tell": 1}}, "all methods": {"on_each_member's_sign": {"agree": 2, "disagree": 0}, "on_each_pair's_order": {"agree": 0, "disagree": 0, "too_close_to_tell": 1}}, "HSE06-D3(BJ) against r²SCAN+rVV10": {"on_each_member's_sign": {"agree": 2, "disagree": 0}, "on_each_pair's_order": {"agree": 0, "disagree": 0, "too_close_to_tell": 1}, "mean_difference": -0.045, "mean_absolute_difference_as_percent_of_the_mean_size": 2.3, "mean_absolute_difference_in_changes_between_members_as_percent_of_their_mean_size": 25.0}, "rev-vdW-DF2 against r²SCAN+rVV10": {"on_each_member's_sign": {"agree": 2, "disagree": 0}, "on_each_pair's_order": {"agree": 1, "disagree": 0}, "mean_difference": 0.16, "mean_absolute_difference_as_percent_of_the_mean_size": 8.0, "mean_absolute_difference_in_changes_between_members_as_percent_of_their_mean_size": 0.0}, "RPBE against r²SCAN+rVV10": {"on_each_member's_sign": {"agree": 2, "disagree": 0}, "on_each_pair's_order": {"agree": 0, "disagree": 0, "too_close_to_tell": 1}, "mean_difference": 0.34, "mean_absolute_difference_as_percent_of_the_mean_size": 17.1, "mean_absolute_difference_in_changes_between_members_as_percent_of_their_mean_size": 100.0}}}]}